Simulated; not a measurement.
{"formula": "Ba2CaCuFe2F14", "space_group": "C2/c", "property": "band gap and magnetic moments under pressure", "method": {"name": "r²SCAN+U (U = 2.5 eV on Fe), from cells of slightly less and more volume with the shape and atoms relaxed, at 0 K", "program": "dft", "known_error": "In our tests of r²SCAN on nine mostly stiff crystals without moments, the gap's dE/d ln V was on average 1.0 eV from the measured one and its dE/dP 7 meV per GPa, though a soft crystal's error per GPa can be many times that, and those tests say nothing of a magnet's slopes."}, "notes": ["The remaining notes are on the crystal's structure and ground state.", "r²SCAN+U can choose the wrong magnetic order, or give one to a crystal that really has none."], "caution": "The crystal's structure or ground state is in some doubt; see the notes after the results.", "values": {"gap_slope_with_pressure_meV_per_GPa": -68.9, "gap_slope_with_log_volume_eV": 3.93, "least_direct_gap_slope_with_log_volume_eV": 3.93, "log_moment_slope_with_log_volume": 0.01, "hydrostatic_bulk_modulus_GPa": 57.1}, "structure": {"cell": {"a": 13.799, "b": 5.367, "c": 14.798, "beta": 91.51}, "sites": [["Ba", "8f", 0.1902, 0.4293, 0.1223], ["Ca", "4e", 0, 0.9173, 0.25], ["Cu", "4a", 0, 0, 0], ["Fe", "8f", 0.1202, 0.4722, 0.3761], ["F", "8f", 0.0095, 0.4279, 0.6551], ["F", "8f", 0.0513, 0.0649, 0.1157], ["F", "8f", 0.0838, 0.2892, 0.4835], ["F", "8f", 0.1225, 0.2008, 0.2907], ["F", "8f", 0.1369, 0.2348, 0.9547], ["F", "8f", 0.159, 0.302, 0.7774], ["F", "8f", 0.2465, 0.0905, 0.5953]], "relaxed_in": "r²SCAN+U (U = 2.5 eV on Fe)", "starting_structure": "a measured one from the Crystallography Open Database"}, "ground_state": {"method": "r²SCAN+U", "program": "dft", "energy_above_hull_meV_per_atom": 0, "band_gap_eV": 1.86, "magnetic_order": "ferrimagnetic", "kind_of_order_is_decided_in_this_method": false}, "notes_on_the_results": {"notes": ["With 2% less and more volume (steps of 0.02 in ln V), and the shape and atoms relaxed, in the same magnetic order, the pressure changes by +1.23 and −1.05 GPa, which is a bulk modulus of 57.1 GPa. Each 1% of volume changes a by 0.39%, b by 0.27% and c by 0.34%, and the angles too.", "The r²SCAN+U gap changes by −75 meV when squeezed and by +83 meV when stretched, so dE/d ln V is 3.93 eV and dE/dP is −68.9 meV per GPa.", "The gap stays direct, so the least direct gap has nearly the same slope.", "The integral of the spin density's size, which is 0.55 μB per atom, changes by −0.02% when squeezed and by +0.02% when stretched, so d ln m/d ln V is 0.01. The net moment doesn't change.", "The remaining notes are on the crystal's structure and ground state.", "The magnetic order is undecided, since the lowest states are too close to rank with confidence.", "The crystal has moments on Cu, which has no U, and in our tests on such compounds the gap in r²SCAN+U was typically a third of HSE06's."]}, "run_times": {"this_property": ["r²SCAN+U relaxation in a fixed cell, 7 runs (40 atoms, 80 k-points, spin-polarised): from 67 s (1 step) to 2.5 min (5 steps) on 16 vCPUs (AMD EPYC), summing to 15 min.", "r²SCAN+U single point with band energies, 3 runs (40 atoms, 80 k-points, bands at 36 k-points, spin-polarised): 83 to 84 s each on 16 vCPUs (AMD EPYC), summing to 4.2 min.", "Together these used 5.0 vCPU-hours."]}}